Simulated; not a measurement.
{"subject": "Diffusion of one Ru adatom on Cu(111) under 1.5% of biaxial compression", "series": ["Adatoms on Cu(111) under 1.5% of biaxial compression, in which the adatom changes", "Ru adatoms on Cu(111), under strain, in which the biaxial strain changes"], "substrate": "The cell has Cu₆₄ and one adatom, in 9.92 × 9.92 Å at 60°, and is 21.7 Å high. It was cut from the fcc crystal (a = 3.561 Å in r²SCAN+rVV10), with close-packed rows along x, and its lowest 32 atoms are held. The clean slab was relaxed in each semilocal method, also from one random shake, which found nothing lower by over 0.02 eV. No other reconstruction was tried, whatever the real face does.", "method": {"r²SCAN+rVV10": "Plane-wave PAW in the DFT code, with a cutoff of 450 eV (the middle of a smooth one), 3 × 3 k-points centred on Γ, Gaussian smearing of 0.15 eV extrapolated to zero, and a dipole correction. Spin is collinear, with a free moment. Each site and saddle is converged to 0.03 eV/Å on DFT's own forces, and each saddle's DFT curvature along its path is negative or nearly zero, unless a doubt says otherwise. Forces had an SCF tolerance of 1e-6 eV an atom, which is looser than the default. Each energy had the default, and the program's search for lower electronic states.", "PBEsol": "Converged in the same way at its own lattice constant (+0.1%), with a cutoff of 420 eV. Its points began at r²SCAN+rVV10's, and it had no search of its own for other sites or paths.", "RPBE": "Converged in the same way at its own lattice constant (+3.2%), with a cutoff of 420 eV. r²SCAN+rVV10's points didn't give its barriers, so it had a search of its own, from those paths.", "search": "The learned potential PET-MAD-S v1.6.0 and then PET-OMat-S v1.0.0, corrected to this case's 18 r²SCAN+rVV10 points, proposed the structures. From 6 unlike places it found 3 sites and traced 2 paths between sites, and 6 exchanges with one surface atom, of which DFT followed the lowest if it came within about 0.6 eV of the hops. Every energy here is DFT's, but which sites a saddle joins, and the stability of each point in other directions, rest on that corrected potential. An exchange that DFT didn't follow can still end far below the adatom's lowest site.", "left_out": "The energies have no zero-point or thermal part, and no spin–orbit coupling. The cell is neutral, and the surface has no defects but those named."}, "known_errors": ["No measurement on a strained, capped, alloyed or partly covered metal was compared. Against 87 measured barriers on flat faces, mostly of metals, r²SCAN+rVV10's median error is 26% (0.08 eV), more often too high than too low, which misses our mark of 20%. Between cases that share an adatom or a substrate and differ by over 0.1 eV, it has the right order in 169 of 186 pairs, with a mean error of 47% of the mean difference. The measurements have errors too, and those of different laboratories sometimes differ severalfold. On the 67 that all three have, the median errors are 25% in r²SCAN+rVV10, 26% in PBEsol and 19% in RPBE.", "Against 26 measured adsorption energies of metal atoms, nearly all on metals, r²SCAN+rVV10's median error is 26% (0.53 eV; always guessing the measured median gives 15%), and it binds too strongly in 21. That misses our mark of 10%.", "A harder search from other starts, begun on another potential, was made for 24 random cases of this sort. It changed none of 31 barriers by over 0.03 eV, and 2 more had a value in only one of the searches. Rearranged structures are only met by chance, and it met one over 0.1 eV below the usual search's lowest in 1 of those cases. In one its lowest site was 1.6 eV (20%) higher.", "In 15 random cases on flat metals, two more layers with a finer k-mesh and more vacuum changed barriers by a mean of 0.01 eV (2% of their mean size) and at most 0.03 eV, and adsorption energies by a mean of 0.04 eV (1% or less of their mean size) and at most 0.14 eV. In 1 case the larger cell gave no barrier. In one more the two cells' lowest sites were unlike structures, 2.8 eV apart.", "In 11 random cases on flat metals, a wider cell changed barriers by a mean of 0.01 eV (3% of their mean size) and at most 0.07 eV, and adsorption energies by a mean of 0.04 eV (1% of their mean size) and at most 0.11 eV. In one more the two cells' lowest sites were unlike structures, 1.1 eV apart."], "meanings": "An adsorption energy is from the clean slab and the free atom, and is negative where the atom binds. A barrier for hopping is the highest saddle on the lowest route that was found from the adatom's lowest site to a copy of it, less that site's energy. A structure counts as rearranged, and not as a site, if an atom of the slab has left its place, or if the adatom lies over 2 Å below where it would touch the slab from above (by covalent radii).", "energies_eV": {"barrier for hopping, in the easiest direction": {"r²SCAN+rVV10": 0.015, "PBEsol": 0.025, "RPBE": 0.021}, "adsorption energy": {"r²SCAN+rVV10": -3.436, "PBEsol": -3.864, "RPBE": -2.704}}, "agreement_between_methods": ["The barrier for hopping spans 0.010 eV among these 3 methods, or 49% of their mean size.", "The adsorption energy spans 1.160 eV among these 3 methods, or 35% of their mean size.", "They agree on the sign of each energy that more than one of them gives."], "rates_per_second": {"about": "At 25, 100, 250 and 400 °C, for crossing one copy of that saddle from the site that its barrier counts from, by transition-state theory with no tunnelling or recrossing. Every method takes r²SCAN+rVV10's prefactors, which treat the adatom alone, on a held slab, as a quantum harmonic oscillator. The prefactors haven't been checked against measurements, and an error of 0.1 eV in a barrier changes a rate 49-fold at 25 °C and 5.6-fold at 400 °C.", "hopping, in the easiest direction": {"prefactor": "1.8e12, 1.8e12, 1.8e12, 1.8e12 (from vibrations of 2.2, 2.2 and 4.9 THz at the site, and 2.7 and 4.9 THz across the saddle)", "note": "The barrier is under 3 kT from 25 °C in r²SCAN+rVV10, PBEsol and RPBE. The motion is then no longer by separate hops, and the rate is only a scale.", "r²SCAN+rVV10": "1.0e12, 1.1e12, 1.3e12, 1.4e12", "PBEsol": "6.8e11, 8.3e11, 1.0e12, 1.2e12", "RPBE": "8.0e11, 9.4e11, 1.1e12, 1.3e12", "fastest_over_slowest": "1.5, 1.4, 1.2, 1.2"}}, "routes_in_r²SCAN+rVV10": {"barrier for hopping, in the easiest direction": "Routes of this height span the whole plane. On the corrected potential one of them has 4 moves, of 0.6, 0.8, 0.9 and 0.6 Å, and advances by (1.2, -2.1) Å."}, "sites_and_saddles_in_r²SCAN+rVV10": {"lowest site": {"place": "an fcc hollow (above no atom of the second layer)", "nearest_neighbours_A": "3 Cu at 2.44", "height_over_the_clean_slab's_outermost_atom_A": 1.9, "most_displaced_atom_of_the_slab": "Cu, by 0.06 Å", "adatom's_Bader_charge_e": 0.12, "adatom's_Hirshfeld_moment_muB": 2.61, "cell's_moment_muB": 2.88, "change_in_the_work_function_eV": -0.6, "atoms_around_the_adatom_A": "Ru 0.00 0.00 0.00; Cu -1.28 -0.74 -1.93; Cu 0.00 1.49 -1.93; Cu 1.29 -0.74 -1.93; Cu -2.47 1.43 -1.85; Cu 0.00 -2.85 -1.85; Cu 2.48 1.43 -1.85"}, "saddle of the hop": {"energy_over_the_lowest_site_eV": 0.015, "place": "0.3 Å from an hcp hollow (above an atom of the second layer)", "nearest_neighbours_A": "2 Cu at 2.41, 1 Cu at 2.53", "height_over_the_clean_slab's_outermost_atom_A": 1.91, "most_displaced_atom_of_the_slab": "Cu, by 0.10 Å", "adatom's_Bader_charge_e": 0.12, "adatom's_Hirshfeld_moment_muB": 2.61, "cell's_moment_muB": 2.88, "change_in_the_work_function_eV": -0.6, "adatom's_rough_share_of_the_motion_along_the_path": 0.84, "atoms_around_the_adatom_A": "Ru 0.00 0.00 0.00; Cu -1.31 0.45 -1.97; Cu 1.31 0.45 -1.97; Cu 0.00 -1.72 -1.85; Cu 0.00 2.55 -1.82; Cu -2.48 -1.71 -1.87; Cu 2.48 -1.71 -1.87; Cu 0.00 -0.28 -3.98; Cu -2.49 2.59 -1.89; Cu 2.49 2.59 -1.89"}, "other site 1": {"energy_over_the_lowest_site_eV": 0.011, "place": "a bridge", "nearest_neighbours_A": "2 Cu at 2.39, 1 Cu at 2.68, 1 Cu at 2.79", "height_over_the_clean_slab's_outermost_atom_A": 1.88, "most_displaced_atom_of_the_slab": "Cu, by 0.15 Å", "adatom's_Bader_charge_e": 0.1, "adatom's_Hirshfeld_moment_muB": 2.55, "cell's_moment_muB": 2.83, "change_in_the_work_function_eV": -0.59, "atoms_around_the_adatom_A": "Ru 0.00 0.00 0.00; Cu -1.33 -0.09 -1.97; Cu 1.34 -0.09 -1.97; Cu 0.00 2.02 -1.77; Cu 0.00 -2.18 -1.74; Cu -2.49 2.07 -1.85; Cu 2.49 2.07 -1.85; Cu -2.49 -2.24 -1.86; Cu 2.50 -2.24 -1.86; Cu 0.00 -0.80 -3.95; Cu -3.75 -0.09 -1.87; Cu 3.75 -0.09 -1.87"}, "other site 2": {"energy_over_the_lowest_site_eV": 0.01, "place": "an hcp hollow (above an atom of the second layer)", "nearest_neighbours_A": "1 Cu at 2.42, 1 Cu at 2.44, 1 Cu at 2.45", "height_over_the_clean_slab's_outermost_atom_A": 1.91, "most_displaced_atom_of_the_slab": "Cu, by 0.07 Å", "adatom's_Bader_charge_e": 0.12, "adatom's_Hirshfeld_moment_muB": 2.62, "cell's_moment_muB": 2.89, "change_in_the_work_function_eV": -0.61, "atoms_around_the_adatom_A": "Ru 0.00 0.00 0.00; Cu -1.26 0.69 -1.95; Cu 1.32 0.68 -1.94; Cu 0.03 -1.53 -1.92; Cu 0.03 2.79 -1.86; Cu -2.44 -1.48 -1.86; Cu 2.51 -1.49 -1.87; Cu 0.03 -0.06 -3.98; Cu -2.46 2.82 -1.90"}}, "in_the_other_searches": {"RPBE": {"lowest site": {"place": "a bridge", "nearest_neighbours_A": "2 Cu at 2.42, 1 Cu at 2.70, 1 Cu at 2.79", "size_of_the_adatom's_moment_muB": 2.27}, "saddle of the easiest hop": {"place": "an hcp hollow (above an atom of the second layer)", "nearest_neighbours_A": "2 Cu at 2.46, 1 Cu at 2.47", "size_of_the_adatom's_moment_muB": 2.35}}}, "clean_surface": {"work_function_eV": {"r²SCAN+rVV10": 4.97, "PBEsol": 4.97, "RPBE": 4.64}, "top_layer's_d_band_centre_from_the_Fermi_level_eV": {"r²SCAN+rVV10": {"Cu": -2.69}}}, "free_atom": {"moment_muB": {"r²SCAN+rVV10": 4.0, "PBEsol": 4.0, "RPBE": 4.0}}, "run_times": ["r²SCAN+rVV10 relaxation of a bulk metal in the DFT code (1 atoms): 8 s on 8 vCPUs (AMD EPYC).", "r²SCAN+rVV10 relaxation of a clean slab (64 atoms): 375 s on 16 vCPUs (AMD EPYC).", "search for sites and paths on the learned potential PET-MAD-S v1.6.0 (65 atoms): 255 s on 8 vCPUs (Intel Xeon).", "r²SCAN+rVV10 single points that steer the search in the DFT code, 4 runs (65 atoms): 109 to 315 s each on 16 vCPUs (AMD EPYC, Intel Xeon).", "search for sites and paths on the learned potential PET-OMat-S v1.0.0, corrected to the DFT points so far, 6 runs (65 atoms): 96 to 275 s each on 8 vCPUs (AMD EPYC).", "r²SCAN+rVV10 points that settle a minimum, and its search for lower states, in the DFT code, 3 runs (65 atoms): 391 to 1,160 s each on 16 vCPUs (AMD EPYC, Intel Xeon).", "r²SCAN+rVV10 points that settle a saddle, and its search for lower states, in the DFT code, 2 runs (65 atoms): 488 to 968 s each on 16 vCPUs (AMD EPYC, Intel Xeon).", "r²SCAN+rVV10 single point of a clean slab, with the search for lower states, in the DFT code (64 atoms): 268 s on 16 vCPUs (AMD EPYC).", "r²SCAN+rVV10 states of a free atom in the DFT code (1 atoms): 40 s on 8 vCPUs (AMD EPYC).", "r²SCAN+rVV10 single points for the adatom's vibrations in the DFT code, 2 runs (65 atoms): 410 to 556 s each on 16 vCPUs (AMD EPYC, Intel Xeon).", "PBEsol relaxation of a bulk metal in the DFT code (1 atoms): 7 s on 8 vCPUs (AMD EPYC).", "PBEsol relaxation of a clean slab, 2 runs (64 atoms): 14 to 215 s each on 16 vCPUs (AMD EPYC).", "PBEsol single point of a clean slab, with the search for lower states, in the DFT code (64 atoms): 183 s on 16 vCPUs (AMD EPYC).", "PBEsol states of a free atom in the DFT code (1 atoms): 14 s on 8 vCPUs (AMD EPYC).", "PBEsol points that settle a minimum, and its search for lower states, in the DFT code, 3 runs (65 atoms): 207 to 424 s each on 16 vCPUs (AMD EPYC, AMD EPYC 9755, Intel Xeon).", "PBEsol points that settle a saddle, and its search for lower states, in the DFT code, 2 runs (65 atoms): 343 to 791 s each on 16 vCPUs (AMD EPYC, Intel Xeon).", "RPBE relaxation of a bulk metal in the DFT code (1 atoms): 6 s on 8 vCPUs (AMD EPYC).", "RPBE relaxation of a clean slab, 2 runs (64 atoms): 24 to 195 s each on 16 vCPUs (AMD EPYC).", "RPBE single point of a clean slab, with the search for lower states, in the DFT code (64 atoms): 233 s on 16 vCPUs (AMD EPYC).", "RPBE states of a free atom in the DFT code (1 atoms): 16 s on 8 vCPUs (AMD EPYC).", "RPBE points that settle a minimum, and its search for lower states, in the DFT code, 3 runs (65 atoms): 397 to 596 s each on 16 vCPUs (Intel Xeon).", "RPBE points that settle a saddle, and its search for lower states, in the DFT code, 2 runs (65 atoms): 301 to 570 s each on 16 vCPUs (AMD EPYC, Intel Xeon).", "RPBE single points that steer the search in the DFT code (65 atoms): 125 s on 16 vCPUs (Intel Xeon)."]}